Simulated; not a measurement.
{"formula": "LaCu2Sn", "space_group": "Pmmn", "property": "plasma frequency and Fermi velocity", "method": {"name": "r²SCAN", "program": "The DFT code and BoltzTraP2 26.3.1", "known_error": "In our tests on 28 metals, its plasma frequencies missed the measured ones by 13% in the median and were mostly too high, most of all in the magnets Fe and FeSn, at 1.7 and 2.6 times the measured."}, "notes": ["BoltzTraP2 interpolated the bands from 528 irreducible k-points. The sums over the Fermi surface are at 300 K, without spin–orbit coupling. The plasma frequency is Drude's, unscreened. All electrons are taken to have one mean free path λ, which isn't calculated. Correlations that make electrons heavier are left out."], "structure": {"origin_choice": 2, "cell": {"a": 4.406, "b": 6.764, "c": 5.639}, "sites": [["La", "2a", 0.25, 0.25, 0.146], ["Cu", "4e", 0.25, 0.0353, 0.6244], ["Sn", "2b", 0.25, 0.75, 0.2996]], "relaxed_in": "r²SCAN", "starting_structure": "a calculated one from the Alexandria database"}, "values": {"plasma_frequency_eV": 4.03, "rms_fermi_velocity_1e5_m_per_s": 5.62, "resistivity_times_mean_free_path_1e-16_ohm_m2": 17.9, "lowest_plasma_frequency_eV": 2.83, "highest_plasma_frequency_eV": 4.54, "resistivity_times_mean_free_path_along_best_axis_1e-16_ohm_m2": 14.6, "resistivity_times_mean_free_path_along_worst_axis_1e-16_ohm_m2": 29.3}, "ground_state": {"method": "r²SCAN", "program": "dft", "energy_above_hull_meV_per_atom": 91, "magnetic_order": "none"}, "notes_on_the_results": {"notes": ["The plasma frequency is 4.54 eV along b, 4.49 along a and 2.83 along c, with a root mean square of 4.03. On their own k-mesh, these sums have 0.41 states per eV and atom at the Fermi level.", "The resistivity times λ is 14.6 × 10⁻¹⁶ Ω m² along b, 15.3 along a and 29.3 along c, with a harmonic mean of 17.9."]}, "run_times": {"this_property": ["r²SCAN single point with band energies (8 atoms, 280 k-points, bands at 84 k-points): 18 s on 4 vCPUs (AMD EPYC).", "r²SCAN single point with band energies, 4 runs (8 atoms, 280 k-points): from 11 s (bands at 216 k-points) to 17 s (bands at 320 k-points) on 16 vCPUs (AMD EPYC), summing to 57 s.", "BoltzTraP2, band interpolation and Boltzmann transport, 3 runs (8 atoms, 5 bands): from 3 s (84 irreducible k-points) to 5 s (528 irreducible k-points) on 4 vCPUs (Intel Xeon), summing to 12 s.", "Together these used 17 vCPU-minutes."]}}